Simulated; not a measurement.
{"formula": "ZrO2", "space_group": "Pca2_1", "property": "point defect", "of": {"defect": "Si on Zr's site"}, "method": {"name": "DD-RSH-CAM supercell at one k-point, with the atoms relaxed from where r²SCAN left them after a search in PBEsol, and corrected for its size, with r²SCAN's changes of energy in a larger supercell of 192 atoms", "program": "VASP 6.6.1, with our DFT code for the band gap and the permittivities, and pydefect 0.10.1 for the correction", "known_error": "This sort of defect wasn't checked systematically, but donors' levels deeper than 0.1 eV were 0.4 eV from measured ones on average, and anion vacancies' 0.2 eV; those tests had no larger supercell and no relaxation in the hybrid. This method failed a later check on impurities of many sorts, though it would have passed without the cases in Ge. It missed 6 of 24 measured levels, and we allowed at most a fifth. With each missed one put at a band edge, it was off by 19% of the gap on average, and a guess of mid-gap by 28%. That leaves out 82 more, which it hadn't settled or hadn't been run for. Of the 17 in hosts other than Ge it missed 3, and was off by 14%, against that guess's 25%."}, "notes": ["Charges from +4 to −2 were calculated, in a supercell of 96 atoms whose images lie 10.6 Å apart. There, at one mean-value k-point, away from Γ, VASP relaxed 70 defect structures with PBEsol, and then, with r²SCAN, the best at each charge that the defect held. A relaxation stops, often at its first step in the second functional, once it is predicted to gain under 4 meV more in the first or 8 meV in the second, and that gain is counted. One that runs out of steps may have up to 50 meV left. The size correction (after Kumagai and Oba) uses a static permittivity of 22 to 28 by axis.", "The remaining notes are on the crystal's structure and ground state.", "The gap in r²SCAN is typically 20 to 30% too narrow, by our tests."], "values": {"host_band_gap_eV": 6.44, "stable_charges": [4, 2, 0, -1, -2], "further_charges_may_be_stable": true, "transition_levels": [{"charges": "+4/+2", "above_valence_band_eV": 1.57, "below_conduction_band_eV": 4.87}, {"charges": "+2/0", "above_valence_band_eV": 1.9, "below_conduction_band_eV": 4.55}, {"charges": "0/-1", "above_valence_band_eV": 5.44, "below_conduction_band_eV": 1.01}, {"charges": "-1/-2", "above_valence_band_eV": 5.52, "below_conduction_band_eV": 0.93}]}, "structure": {"cell": {"a": 5.287, "b": 5.073, "c": 5.098}, "sites": [["Zr", "4a", 0.0306, 0.2336, 0], ["O", "4a", 0.1342, 0.4323, 0.3582], ["O", "4a", 0.2294, 0.9637, 0.7512]], "relaxed_in": "r²SCAN", "starting_structure": "a calculated one from the Materials Project"}, "ground_state": {"method": "r²SCAN", "program": "our DFT code", "energy_above_hull_meV_per_atom": 17, "magnetic_order": "none"}, "notes_on_the_results": {"notes": ["VASP then relaxed the perfect cell and seven of the defect's structures in DD-RSH-CAM, on the same lattice. The perfect cell's atoms moved by up to 0.06 Å, which gained 0.17 eV, and the defect's structures were given the same moves beforehand. The valence-band top is the perfect cell's highest level, moved by r²SCAN's step from its k-point to the true top. The gap of 6.44 eV is DD-RSH-CAM's by our DFT code on r²SCAN's structure, plus the 0.04 eV by which relaxing widened it at the cell's k-point. DD-RSH-CAM's share of exact exchange falls from 100% at short range to 20% at long range, which is the inverse of the crystal's electronic permittivity, and is half way between at 0.3 Å. Where a band edge is made of d levels whose shell isn't full, DD-RSH-CAM's gap can be far too wide: by 1 to 3 eV in the monoxides from MnO to NiO (Liu et al., 2020, J. Phys.: Condens. Matter 32, 015502). In our tests it is 0.7 eV too wide in TiO₂, whose shell is empty, and in LiCoO₂, whose cobalt has no moment, it is 6.5 eV where HSE06 gives 4.2.", "With r²SCAN, VASP also relaxed the states that are stable or nearly so in a larger supercell, of 192 atoms whose images lie 14.4 Å apart, and corrected them likewise. That changed their energies by +0.18 eV at +4, +0.15 eV at +3, +0.08 eV at +2, +0.04 eV at +1, +0.03 eV at 0, −0.01 eV at −1 and −0.02 eV at −2. DD-RSH-CAM wasn't run in that cell, and its energies at those charges are given the same changes.", "As the Fermi level rises through the gap, the defect's charge goes from +4 to +2, then 0, then −1, then −2. (+4/+2) lies 1.57 eV above the valence-band top and 4.87 eV below the conduction-band bottom. It takes more than one electron at once (negative U), and there the charge +3 lies 0.11 eV higher. (+2/0) lies 1.90 eV above the valence-band top and 4.55 eV below the conduction-band bottom. It takes more than one electron at once, but there the charge +1 lies 0.04 eV higher, so near that a negative U isn't shown. (0/−1) lies 5.44 eV above the valence-band top and 1.01 eV below the conduction-band bottom. (−1/−2) lies 5.52 eV above the valence-band top and 0.93 eV below the conduction-band bottom.", "Counting from the valence-band top, the study from r²SCAN's energies, in HSE06's gap of 5.5 eV, has (+4/+3) at 0.68 eV; (+3/+2) at 0.74 eV; (+2/0) at 1.11 eV; (0/−1) at 4.79 eV; (−1/−2) at 4.93 eV. That puts (+4/+3) 4.81 eV, (+3/+2) 4.76 eV, (+2/0) 4.38 eV, (0/−1) 0.71 eV and (−1/−2) 0.56 eV below HSE06's conduction-band bottom.", "At a charge of 0, it has 5 O at 1.69 to 1.88 Å, where Zr had 7 O at 2.04 to 2.32 Å. At a charge of −1, with one unpaired electron and 56% of the atoms' spin on one Si, it has 3 O at 1.65 to 1.69 Å, where Zr had 7 O at 2.04 to 2.32 Å, and lies 0.7 Å off the site. At a charge of −2, it has 3 O at 1.74 to 1.83 Å, where Zr had 7 O at 2.04 to 2.32 Å, and lies 0.5 Å off the site. At a charge of +2, it has 5 O at 1.67 to 1.88 Å, where Zr had 7 O at 2.04 to 2.32 Å, and lies 0.6 Å off the site, and one O atom has moved 1.6 Å off its site. At a charge of +4, it has 5 O at 1.65 to 1.87 Å, where Zr had 7 O at 2.04 to 2.32 Å, and lies 0.5 Å off the site, and 2 O atoms have moved 1.1 to 1.3 Å off their sites.", "The defect's own relaxation in DD-RSH-CAM gained 0.20 eV at +4, 0.29 eV at +3, 0.10 eV at +2, 0.15 eV at +1, 0.13 eV at 0, 0.13 eV at −1 and 0.09 eV at −2.", "The following capture's numbers are only for information, and aren't settled, since one of its two states isn't counted as stable. At a charge of +2 the defect can capture an electron from the conduction-band bottom, which frees 4.51 eV. The atoms then move, by 9.6 amu^½ Å in mass-weighted distance, and give 3.83 eV to phonons, so the emission peaks at 0.68 eV. Of that relaxation, 0.28 eV is the correction for the cell's size, mostly for the ions' polarisation beyond it. The motion and its forces are only those within the cell. By the forces that set off that motion, the phonons' mean energy is 23 meV, and so the Huang–Rhys factor is 164. That makes the band 0.70 eV wide at half its height in the cold, and 1.08 eV at 300 K. The two states' parabolas cross 0.03 eV up, which is the classical barrier to capture without light. Any error in DD-RSH-CAM's gap passes into these energies. This capture is at the level (+2/+1), 1.94 eV above the valence-band top and 4.51 eV below the conduction-band bottom. That isn't among the levels above, since the state at a charge of +1 misses being stable by 0.04 eV where it comes nearest. In that state, with one unpaired electron and 77% of the atoms' spin on one O, it has 6 O at 1.79 to 1.87 Å, where Zr had 7 O at 2.04 to 2.32 Å, and lies 0.4 Å off the site.", "An electron that might trap itself beside it wasn't sought. This Si has no valence electron left to give once the defect's charge is 0, so at +2 and +4 the further holes are on the host's atoms, some of which may have formed a new bond. Only the nearest neighbours are listed, so longer bonds may be left out.", "The charge −1 is stable by only 0.04 eV, which is within this method's error, so it may not be stable at all. In the study in r²SCAN, but for the move of the valence-band top to HSE06's, the last hole at a charge of +4 and +2 is bound hardly more deeply, if at all, than one that traps itself in the perfect crystal, which gains 0.52 eV with its self-interaction avoided. So it may belong or pass to the host, and those charges may not be stable.", "The remaining notes are on the crystal's structure and ground state.", "The crystal lies 17 meV per atom above another structure of this formula, a measured one (COD 2300296) in space group P2_1/c."]}, "run_times": {"this_property": ["Our DFT code, r²SCAN DFPT permittivity and Born charges with their ground state (12 atoms, 72 k-points, further k-points of its own for the field's response): 13 s on 16 vCPUs (Intel Xeon).", "Our DFT code, RPA@r²SCAN dielectric matrix at one q-point with its ground state (12 atoms, 4 k-points, 1,227 empty bands, 150 eV screening cutoff): 19 s on 16 vCPUs (AMD EPYC).", "Our DFT code, DD-RSH-CAM single point (12 atoms, 36 k-points): 30 s on 16 vCPUs (Intel Xeon).", "Our DFT code, DD-RSH-CAM's screened stand-in single point with band energies (12 atoms, 36 k-points, bands at 8 k-points): 47 s on 16 vCPUs (Intel Xeon).", "Our DFT code, r²SCAN single point (12 atoms, 72 k-points): 4 s on 4 vCPUs (AMD EPYC).", "Our DFT code, HSE06 single point with band energies (12 atoms, 36 k-points, bands at 8 k-points): 55 s on 16 vCPUs (Intel Xeon).", "Our DFT code, r²SCAN single point with band energies (12 atoms, 128 k-points, bands at 4 k-points): 6 s on 4 vCPUs (AMD EPYC).", "Our DFT code, r²SCAN DFPT Γ-point phonons, permittivity and Born charges with their ground state (12 atoms, 72 k-points, further k-points of its own for the field's response): 13 s on 16 vCPUs (AMD EPYC).", "pydefect, finite-size charge corrections, 88 runs: 2 to 4 s each on 4 vCPUs, summing to 3.5 min.", "Its runs, timed or not, include those on the perfect crystal, and the semilocal search for the defect's structures."]}}